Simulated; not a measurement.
{"formula": "La8Mg2In", "space_group": "C2/m", "property": "relaxed structure and formation energy", "method": {"name": "r²SCAN", "program": "dft", "known_error": "On alloys and other crystals with few anions or none in our tests, it missed measured formation enthalpies by 0.05 eV per atom and volumes by 1.5% on average. Its competing phases and elements may have used any of our builds. Put on one zero, their energies agreed within 0.13 meV per atom in nine of ten, but about one magnetic run in fifty ended in another state."}, "notes": ["The hull is built from a list of measured and predicted phases of these elements, in the same method. Most of those were relaxed by a learned potential and then loosely by DFT, which in a few left the potential's cell as it was.", "The states at the Fermi level are averaged over about 0.1 eV.", "A label such as La1 counts that element's sites, in the structure's order.", "The formation energy is relative to double hcp La, hcp Mg and tetragonal In.", "Our list of phases has no other structure of this formula, so none was compared."], "values": {"formation_energy_eV_per_atom": -0.16, "energy_above_hull_meV_per_atom": 35, "cohesive_energy_eV_per_atom": 3.55, "band_gap_eV": 0.0, "states_at_fermi_level_per_eV_per_atom": 1.04, "unenhanced_sommerfeld_coefficient_mJ_per_K2_per_mol_of_atoms": 2.45, "density_g_per_cm3": 5.6, "volume_Å3_per_atom": 34.38, "magnetic_order": "none", "dimensions_of_bonding": 3, "is_polar": false, "nearest_neighbours_Å": {"La–Mg": 3.35, "La–In": 3.39}, "neighbours": {"La1": "3 Mg (1 at 3.42 and 2 at 3.51 Å), 1 In at 3.48 Å and 10 La at 3.69 to 4.18 Å", "La2": "1 In at 3.39 Å, 1 Mg at 3.43 Å and 10 La at 3.43 to 4.18 Å", "La3": "3 Mg (1 at 3.35 and 2 at 3.50 Å), 2 In at 3.49 Å and 9 La at 3.76 to 4.18 Å", "La4": "1 Mg at 3.35 Å and 10 La at 3.43 to 4.12 Å", "Mg": "8 La at 3.35 to 3.51 Å", "In": "8 La (2 at 3.39, 2 at 3.48 and 4 at 3.49 Å) [cube]"}, "shortest_distances_of_other_pairs_Å": {"Mg–Mg": 3.74}, "lowest_mixture_of_other_formulas": [{"formula": "La4Mg", "space_group": "I4/mmm", "share_of_atoms": 0.455, "formation_energy_eV_per_atom": -0.065, "structure_is_from": "the Materials Project"}, {"formula": "La3In", "space_group": "P6_3/mmc", "share_of_atoms": 0.364, "formation_energy_eV_per_atom": -0.392, "structure_is_by_analogy": true}, {"formula": "LaMg", "space_group": "Pm-3m", "share_of_atoms": 0.182, "formation_energy_eV_per_atom": -0.125, "structure_is_from": "the Materials Project"}], "energy_above_that_mixture_meV_per_atom": 35}, "structure": {"cell": {"a": 17.321, "b": 5.611, "c": 9.084, "beta": 121.07}, "sites": [["La", "4i", 0.0889, 0, 0.4423], ["La", "4i", 0.1817, 0, 0.9519], ["La", "4i", 0.3638, 0, 0.8156], ["La", "4i", 0.4278, 0, 0.2791], ["Mg", "4i", 0.2702, 0, 0.3876], ["In", "2a", 0, 0, 0]], "relaxed_in": "r²SCAN", "before_relaxation": {"source": "a calculated one from the Alexandria database", "space_group": "C2/m", "cell": {"a": 17.158, "b": 5.644, "c": 9.016, "beta": 120.96}, "sites": [["La", "4i", 0.0895, 0, 0.4457], ["La", "4i", 0.1821, 0, 0.9497], ["La", "4i", 0.3642, 0, 0.8144], ["La", "4i", 0.4288, 0, 0.2765], ["Mg", "4i", 0.2697, 0, 0.3853], ["In", "2a", 0, 0, 0]]}}, "notes_on_the_results": {"notes": ["DFT reaches this structure both by itself and after a learned potential has taken the relaxation's first steps. No distortion of lower symmetry was looked for, except any that an order of spins or orbitals brings, so the crystal may be unstable against one.", "The La₃In in the mixture lies 6 meV per atom below a measured form, which is in space group Pm-3m (COD 1538828).", "No lower state came from starting with parallel or opposed spins."]}, "run_times": {"relaxation_and_ground_state": ["The learned potential PET-MAD, first guess at the structure, which DFT may not use (11 atoms): 10 s on 4 vCPUs (Intel Xeon).", "r²SCAN single point, 3 runs (11 atoms): from 20 s (96 k-points, light settings) to 36 s (24 k-points, spin-polarised) on 4 vCPUs (AMD EPYC), summing to 83 s.", "r²SCAN single point, 14 runs: from 13 s (11 atoms, 96 k-points, spin-polarised, light settings) to 35 s (22 atoms, 48 k-points, spin-polarised, light settings) on 16 vCPUs (AMD EPYC), summing to 4.9 min.", "r²SCAN relaxation, 2 runs (11 atoms): 12 s (45 k-points, 5 steps) and 24 s (120 k-points, 6 steps) on 16 vCPUs (AMD EPYC).", "r²SCAN single point with band energies (11 atoms, 120 k-points, bands at 164 k-points): 21 s on 16 vCPUs (AMD EPYC).", "Together these used 1.7 vCPU-hours."]}}